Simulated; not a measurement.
{"material": "P4/mmm NbRu(110) on P-31m Ta₂N(11-2-1)", "family": "joints between two conductors", "design": {"substrate": "Ta2N", "film": "NbRu", "fit": 1}, "method": "One abrupt interface between two stoichiometric slabs in vacuum, at 0 K, with the film strained to the substrate. Indices are on the axes of each space group's standard setting. Each crystal was relaxed beforehand in r²SCAN+rVV10 in VASP. The learned potential PET-MAD ranked its faces and endings, and with D3 chose the arrangement, and but for magnetic metals and some other magnets set the film's thinning and inner displacements and each slab's far face, which DFT holds as they are. r²SCAN+rVV10 in our DFT code (PAW, 480 eV, dipole correction) relaxed up to 6 Å on each side of the interface, and the same atoms of each slab alone, for up to three pairs of endings. The values are those of the pair with the highest work of separation less the cost of its two cuts, which is the potential's less what the bare slabs gain in DFT.", "check_against_measurements": {"summary": "The works were compared with published values for 30 pairs. The 6 pairs of solid elements, whose values rest on estimated surface energies, were 0.27 J/m² off (root mean square), but the 24 of a metal on a carbide, nitride or boride, mostly measured as liquid drops and then raised by 28% (the median by which the solid metals' calculated surface energies exceed their liquids' measured surface tensions), were 1.3 J/m² too high on average, and their differences hardly beat predicting none (1.15 against 1.26 J/m²). The work functions of 41 faces, nearly all of elements, were 0.31 eV off, and 0.11 eV too low on average. Works between other compounds, and the distance, are unchecked. About a fifth of the library was added after this comparison: most of its magnets, ordered alloys and semimetals, every crystal of over 24 atoms, and those with Pr, Nd or a noble gas.", "properties": {"work of separation": {"bar": "missed, with an error in a change of 1.18 J/m², against a bar of 0.45 and 1.44 for predicting no change", "least_change_taken_as_resolved": "1.45 J/m²"}, "contact potential": {"bar": "missed, with an error in a change of 0.41 eV, against a bar of 0.30 and 0.82 for predicting no change", "least_change_taken_as_resolved": "0.45 eV"}}}, "warnings": ["Nothing tests how far the two crystals would react in time, or whether this interface could be grown. Other faces, endings or oxygen contents can give very different values."], "substrate": {"formula": "Ta2N", "space_group": "P-31m", "lattice_lengths_A": [5.279, 5.279, 4.923], "face": "(11-2-1)", "cells_in_the_ending": 1, "outer_planes_before_relaxing": "Ta₃N₂, Ta₃ at 0.4 Å, N at 1.3 Å, Ta₃N₂ at 2.4 Å", "on_the_relaxed_bare_face": "each element's outermost atom lies at a depth of 0.0 Å for N and 0.2 Å for Ta", "bare_work_function_eV": 4.33}, "film": {"formula": "NbRu", "space_group": "P4/mmm", "lattice_lengths_A": [3.039, 3.039, 3.399], "face": "(110)", "cells_in_the_ending": 1, "outer_planes_before_relaxing": "NbRu, NbRu at 2.1 Å", "on_the_relaxed_bare_face": "each element's outermost atom lies at a depth of 0.0 Å for Nb and 0.2 Å for Ru", "note": "The lattice lengths are the unstrained crystal's, and the bare levels the strained film's.", "bare_work_function_eV": 4.58}, "fit": "7 cells of NbRu(110) on 2 of Ta₂N(11-2-1), with [2-21] along [1-100], in 102.2 Å² and 174 atoms; the film is strained by +1.5% and −1.5% in the plane and +0.1% along its normal", "values": {"work_of_separation_J_per_m2": 4.54, "shortest_distance_across_A": 2.16, "contact_potential_eV": 0.25}, "standard_errors": {}, "definitions": {"work_of_separation_J_per_m2": "The energy to part the interface into two relaxed slabs, with the film still strained.", "shortest_distance_across_A": "The shortest distance between an atom of the substrate and one of the film.", "contact_potential_eV": "The film's work function less the substrate's, on the bare faces that join."}, "search": ["the learned potential PET-MAD, with D3's dispersion, relaxed 32 placings of 2 pairs of endings, and has a work of separation of 4.94 J/m² for this one", "Ta₂N ends, before relaxing and in one cell of its face, in Ta₃N₂, Ta₃ at 0.4 Å, N at 1.3 Å, Ta₃N₂ at 2.4 Å", "NbRu ends, before relaxing and in one cell of its face, in NbRu, NbRu at 2.1 Å"], "other_endings": ["in the same DFT with Ta₂N ending in N, Ta₃N₂ at 1.1 Å, Ta₃ at 1.3 Å, N at 2.3 Å, which ranks 0.48 J/m² behind: contact potential +0.37 eV and work of separation 4.08 J/m², with a bare work function of 4.21 eV for Ta₂N and Ru–N nearest across (its joined cell's furthest atom, of Nb, moved 0.49 Å)"], "bonding": "shortest distance across 2.16 Å (Ru–N, the film's atom first); contacts within 1.17 times their covalent radii and 0.7 Å of both atoms' shortest: Ru–N 1.0 per nm² at 2.16 Å, Nb–N 2.0 per nm² at 2.19–2.39 Å, Ru–Ta 13.7 per nm² at 2.56–3.15 Å, Nb–Ta 13.7 per nm² at 2.67–3.31 Å", "structure": {"cell_A": [[5.791, 7.076, 0.0], [-8.646, 7.076, 0.0], [0.0, 0.0, 38.4]], "symbols": "N Ta Ta Ta N N Ta Ta Ta N Ta Ta Ta N N Ta Ta Ta N Ta Ta Ta N N Ta Ta Ta N Ta Ta Ta N N Ta Ta Ta N Ta Ta Ta N N Ta Ta Ta N Ta Ta Ta N N Ta Ta Ta N Ta Ta Ta N N Ta Ta Ta N Ta Ta Ta N N Ta Ta Ta N Ta Ta Ta N N Ta Ta Ta N Ta Ta Ta N N Ta Ta Ta Nb Ru Nb Ru Nb Ru Nb Ru Nb Ru Nb Ru Nb Ru Nb Ru Nb Ru Nb Ru Nb Ru Nb Ru Nb Ru Nb Ru Nb Ru Nb Ru Nb Ru Nb Ru Nb Ru Nb Ru Nb Ru Nb Ru Nb Ru Nb Ru Nb Ru Nb Ru Nb Ru Nb Ru Nb Ru Nb Ru Nb Ru Nb Ru Nb Ru Nb Ru Nb Ru Nb Ru Nb Ru Nb Ru Nb Ru Nb Ru Nb Ru Nb Ru", "substrate_atoms": 90, "positions_from_the_learned_potential_A": [[-0.89, 6.64, 7.46], [-2.3, 7.79, 8.27], [2.99, 5.52, 8.4], [0.98, 3.06, 8.4], [-4.45, 7.61, 8.25], [-2.54, 9.94, 8.25], [-4.63, 9.71, 8.7], [-2.75, 12.08, 8.55], [-6.59, 7.39, 8.55], [2.49, 3.87, 9.6], [0.96, 5.12, 10.5], [-2.42, 9.85, 10.56], [-4.34, 7.5, 10.57], [-2.6, 11.99, 10.71], [-6.47, 7.25, 10.71], [-1.4, 7.05, 10.91], [-6.65, 9.38, 10.92], [-4.71, 11.74, 10.92], [-2.85, 8.25, 11.91], [-4.33, 9.45, 12.88], [-6.26, 7.09, 12.88], [-2.4, 11.81, 12.88], [-6.46, 9.22, 13.07], [-4.52, 11.58, 13.08], [1.99, 4.29, 13.25], [3.91, 6.64, 13.26], [0.04, 1.93, 13.24], [0.51, 5.52, 14.21], [-0.99, 6.7, 15.24], [-4.31, 11.4, 15.23], [-6.29, 9.05, 15.21], [4.13, 6.47, 15.45], [0.22, 1.75, 15.41], [-3.33, 8.64, 15.59], [0.06, 3.9, 15.48], [2.01, 6.25, 15.55], [-4.85, 9.79, 16.59], [2.27, 3.92, 17.41], [0.27, 1.66, 17.61], [4.36, 6.23, 17.63], [0.19, 3.86, 17.58], [2.23, 6.06, 17.7], [0.13, 5.99, 17.93], [-5.53, 8.2, 17.9], [-3.29, 10.36, 17.93], [-8.1, 6.64, 7.46], [-0.87, 0.72, 8.27], [-4.23, 5.52, 8.4], [-0.45, 10.14, 8.4], [2.77, 7.61, 8.25], [-1.11, 2.86, 8.25], [-3.21, 2.63, 8.7], [-1.32, 5.01, 8.55], [0.63, 7.39, 8.55], [-4.73, 3.87, 9.6], [-6.26, 5.12, 10.5], [-0.99, 2.77, 10.56], [2.88, 7.5, 10.57], [-1.17, 4.91, 10.71], [0.75, 7.25, 10.71], [-8.61, 7.05, 10.91], [0.57, 9.38, 10.92], [-3.28, 4.66, 10.92], [-1.43, 1.17, 11.91], [-2.9, 2.37, 12.88], [0.96, 7.09, 12.88], [-0.97, 4.73, 12.88], [0.77, 9.22, 13.09], [-3.09, 4.51, 13.07], [0.56, 11.35, 13.25], [-3.32, 6.65, 13.24], [-1.36, 9.0, 13.25], [-0.94, 12.56, 14.21], [-2.41, 13.78, 15.22], [-2.95, 4.4, 15.23], [1.01, 9.07, 15.25], [-3.12, 6.52, 15.43], [-1.16, 8.83, 15.4], [-1.9, 1.56, 15.6], [-1.35, 10.95, 15.57], [-5.24, 6.25, 15.51], [-3.35, 2.82, 16.61], [-4.8, 4.04, 17.64], [-0.8, 8.7, 17.53], [-3.06, 6.65, 17.64], [-1.17, 10.75, 17.74], [-5.17, 6.14, 17.69], [-1.45, 12.85, 17.77], [2.27, 8.21, 17.93], [-1.85, 3.83, 17.74], [-0.79, 6.93, 30.94], [0.26, 9.46, 30.76], [-2.65, 5.91, 28.77], [-1.61, 8.44, 28.7], [-0.79, 6.92, 26.57], [-3.47, 7.43, 26.56], [-2.49, 5.97, 24.42], [-1.82, 8.62, 24.38], [-0.66, 7.0, 22.39], [-3.35, 7.1, 22.18], [-2.47, 5.6, 20.05], [-1.7, 8.12, 19.98], [-2.43, 9.96, 30.94], [-1.38, 12.49, 30.76], [-4.29, 8.94, 28.77], [-3.26, 11.47, 28.7], [-2.44, 9.96, 26.57], [-5.12, 10.46, 26.56], [-4.51, 8.84, 24.27], [-3.24, 11.5, 24.38], [-2.75, 9.86, 22.1], [-5.19, 10.78, 22.18], [-4.29, 8.93, 20.13], [-3.38, 11.94, 20.02], [-4.51, 4.91, 30.94], [-3.46, 7.44, 30.76], [-0.58, 10.96, 28.77], [-5.33, 6.42, 28.7], [-4.51, 4.9, 26.57], [-1.4, 12.48, 26.56], [-0.68, 10.95, 24.38], [-5.2, 6.2, 24.37], [-4.53, 4.8, 22.15], [-1.31, 12.31, 22.16], [-0.9, 10.72, 19.92], [-5.14, 5.98, 19.92], [4.57, 5.92, 30.94], [-0.17, 1.37, 30.76], [2.71, 4.9, 28.77], [3.75, 7.43, 28.7], [4.57, 5.91, 26.57], [1.89, 6.42, 26.56], [2.79, 4.92, 24.44], [3.95, 7.26, 24.42], [4.78, 6.06, 22.21], [2.06, 6.31, 22.3], [2.65, 5.22, 19.85], [3.81, 7.56, 20.17], [-6.15, 7.94, 30.94], [-5.1, 10.47, 30.76], [-8.01, 6.92, 28.77], [1.67, 2.38, 28.7], [-6.15, 7.93, 26.57], [-0.19, 1.36, 26.56], [-7.72, 7.04, 24.29], [1.58, 2.57, 24.41], [-6.0, 7.96, 22.14], [-0.24, 1.57, 22.29], [-7.7, 7.2, 20.08], [1.69, 2.66, 20.07], [2.93, 8.95, 30.94], [-1.82, 4.4, 30.76], [1.07, 7.93, 28.77], [-3.69, 3.39, 28.7], [2.92, 8.95, 26.57], [0.24, 9.45, 26.56], [1.04, 7.94, 24.45], [-3.82, 3.53, 24.42], [2.73, 8.84, 22.39], [0.01, 9.61, 22.25], [0.84, 7.95, 20.22], [-3.68, 3.2, 20.11], [0.85, 3.9, 30.94], [1.9, 6.42, 30.76], [-1.01, 2.88, 28.77], [0.03, 5.41, 28.7], [0.85, 3.89, 26.57], [-1.83, 4.4, 26.56], [-1.18, 2.8, 24.46], [0.11, 5.23, 24.42], [0.89, 3.9, 22.27], [-1.87, 4.28, 22.32], [-0.96, 2.78, 20.08], [0.04, 5.34, 20.39]], "relaxed_positions_A": [[-0.89, 6.64, 7.46], [-2.3, 7.79, 8.27], [2.99, 5.52, 8.4], [0.98, 3.06, 8.4], [-4.45, 7.61, 8.25], [-2.54, 9.94, 8.25], [-4.63, 9.71, 8.7], [-2.75, 12.08, 8.55], [-6.59, 7.39, 8.55], [2.49, 3.87, 9.6], [0.96, 5.12, 10.5], [-2.42, 9.85, 10.56], [-4.34, 7.5, 10.57], [-2.6, 11.99, 10.71], [-6.47, 7.25, 10.71], [-1.4, 7.05, 10.91], [-6.65, 9.38, 10.92], [-4.71, 11.74, 10.92], [-2.85, 8.25, 11.91], [-4.33, 9.45, 12.88], [-6.26, 7.09, 12.88], [-2.4, 11.81, 12.88], [-6.46, 9.23, 13.08], [-4.53, 11.58, 13.1], [1.99, 4.29, 13.23], [3.91, 6.64, 13.25], [0.05, 1.92, 13.24], [0.51, 5.52, 14.2], [-0.99, 6.71, 15.21], [-4.3, 11.41, 15.25], [-6.29, 9.04, 15.21], [4.13, 6.48, 15.43], [0.22, 1.75, 15.39], [-3.33, 8.64, 15.56], [0.04, 3.9, 15.48], [1.99, 6.27, 15.56], [-4.83, 9.8, 16.59], [2.27, 3.92, 17.41], [0.3, 1.65, 17.59], [4.36, 6.23, 17.6], [0.2, 3.82, 17.56], [2.23, 6.06, 17.7], [0.14, 5.97, 17.9], [-5.52, 8.2, 17.91], [-3.27, 10.32, 17.94], [-8.1, 6.64, 7.46], [-0.87, 0.72, 8.27], [-4.23, 5.52, 8.4], [-0.45, 10.14, 8.4], [2.77, 7.61, 8.25], [-1.11, 2.86, 8.25], [-3.21, 2.63, 8.7], [-1.32, 5.01, 8.55], [0.63, 7.39, 8.55], [-4.73, 3.87, 9.6], [-6.26, 5.12, 10.5], [-0.99, 2.77, 10.56], [2.88, 7.5, 10.57], [-1.17, 4.91, 10.71], [0.75, 7.25, 10.71], [-8.61, 7.05, 10.91], [0.57, 9.38, 10.92], [-3.28, 4.66, 10.92], [-1.43, 1.17, 11.91], [-2.9, 2.37, 12.88], [0.96, 7.09, 12.88], [-0.97, 4.73, 12.88], [0.76, 9.23, 13.1], [-3.1, 4.51, 13.08], [0.55, 11.36, 13.24], [-3.31, 6.65, 13.24], [-1.37, 9.0, 13.25], [-0.93, 12.56, 14.23], [-2.41, 13.78, 15.19], [-2.92, 4.39, 15.24], [1.0, 9.07, 15.24], [-3.1, 6.52, 15.41], [-1.18, 8.82, 15.4], [-1.9, 1.56, 15.58], [-1.36, 10.95, 15.58], [-5.25, 6.26, 15.53], [-3.36, 2.82, 16.6], [-4.79, 4.03, 17.63], [-0.79, 8.67, 17.53], [-3.04, 6.59, 17.6], [-1.15, 10.75, 17.76], [-5.16, 6.13, 17.72], [-1.46, 12.85, 17.76], [2.28, 8.21, 17.96], [-1.84, 3.83, 17.78], [-0.84, 6.9, 30.93], [0.21, 9.43, 30.75], [-2.7, 5.89, 28.77], [-1.66, 8.42, 28.7], [-0.84, 6.9, 26.56], [-3.52, 7.4, 26.56], [-2.53, 5.97, 24.36], [-1.84, 8.59, 24.4], [-0.67, 6.94, 22.38], [-3.41, 7.11, 22.18], [-2.51, 5.59, 20.08], [-1.74, 8.08, 19.94], [-2.48, 9.94, 30.93], [-1.43, 12.46, 30.75], [-4.34, 8.92, 28.77], [-3.3, 11.45, 28.7], [-2.48, 9.93, 26.56], [-5.16, 10.43, 26.56], [-4.55, 8.81, 24.18], [-3.3, 11.46, 24.4], [-2.73, 9.83, 22.1], [-5.22, 10.74, 22.19], [-4.33, 8.95, 20.18], [-3.44, 11.88, 20.02], [-4.56, 4.88, 30.93], [-3.51, 7.41, 30.75], [-0.62, 10.94, 28.77], [-5.38, 6.4, 28.7], [-4.56, 4.88, 26.56], [-1.45, 12.46, 26.56], [-0.72, 10.93, 24.36], [-5.24, 6.17, 24.38], [-4.58, 4.8, 22.15], [-1.34, 12.3, 22.14], [-0.92, 10.69, 19.94], [-5.15, 5.99, 19.88], [4.52, 5.89, 30.93], [-0.22, 1.34, 30.75], [2.66, 4.87, 28.77], [3.7, 7.41, 28.7], [4.52, 5.89, 26.56], [1.84, 6.39, 26.56], [2.72, 4.9, 24.42], [3.86, 7.23, 24.41], [4.75, 6.02, 22.25], [1.98, 6.25, 22.28], [2.6, 5.15, 19.88], [3.74, 7.48, 20.2], [-6.2, 7.92, 30.93], [-5.15, 10.44, 30.75], [-8.06, 6.9, 28.77], [1.63, 2.35, 28.7], [-6.2, 7.91, 26.56], [-0.23, 1.34, 26.56], [-7.76, 7.0, 24.28], [1.53, 2.53, 24.43], [-6.1, 7.94, 22.14], [-0.3, 1.53, 22.31], [-7.79, 7.18, 20.09], [1.59, 2.64, 20.04], [2.88, 8.93, 30.93], [-1.86, 4.38, 30.75], [1.02, 7.91, 28.77], [-3.73, 3.36, 28.7], [2.88, 8.92, 26.56], [0.2, 9.42, 26.56], [0.98, 7.9, 24.41], [-3.85, 3.53, 24.43], [2.64, 8.81, 22.44], [-0.02, 9.58, 22.26], [0.81, 7.88, 20.26], [-3.76, 3.14, 20.06], [0.8, 3.87, 30.93], [1.85, 6.4, 30.75], [-1.05, 2.85, 28.77], [-0.02, 5.38, 28.7], [0.8, 3.87, 26.56], [-1.88, 4.37, 26.56], [-1.23, 2.76, 24.45], [0.07, 5.18, 24.43], [0.84, 3.83, 22.29], [-1.92, 4.26, 22.3], [-1.06, 2.7, 20.13], [-0.02, 5.23, 20.34]], "largest_force_eV_per_A": 0.061}, "run_times": ["structure search with the learned potential PET-MAD and D3 (174 atoms): 287 s on 16 vCPUs (Intel Xeon).", "r²SCAN+rVV10 relaxation of a slab in our DFT code, 5 runs (84 to 174 atoms): 93 to 1,421 s each on 16 vCPUs (AMD EPYC, Intel Xeon).", "r²SCAN+rVV10 single point of a slab in our DFT code, 2 runs (174 atoms): 278 to 594 s each on 60 vCPUs (AMD EPYC, Intel Xeon).", "r²SCAN+rVV10 single point of a slab in our DFT code, 3 runs (84 to 90 atoms): 110 to 218 s each on 16 vCPUs (Intel Xeon)."]}